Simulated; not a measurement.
{"formula": "Ti3Nb", "space_group": "I4/mmm", "property": "plasma frequency and Fermi velocity", "method": {"name": "r²SCAN", "program": "The DFT code and BoltzTraP2 26.3.1", "known_error": "In our tests on 28 metals, its plasma frequencies missed the measured ones by 13% in the median and were mostly too high, most of all in the magnets Fe and FeSn, at 1.7 and 2.6 times the measured."}, "notes": ["BoltzTraP2 interpolated the bands from 1724 irreducible k-points. The sums over the Fermi surface are at 300 K, without spin–orbit coupling. The plasma frequency is Drude's, unscreened. All electrons are taken to have one mean free path λ, which isn't calculated. Correlations that make electrons heavier are left out.", "These are the figures of the magnetic order that is given, and can change much with that order.", "The remaining notes are on the crystal's structure and ground state.", "r²SCAN can give a metal moments that are too large, or that the real one lacks, and can choose the wrong order."], "caution": "The crystal's structure or ground state is in some doubt; see the notes after the results.", "values": {"plasma_frequency_eV": 3.99, "rms_fermi_velocity_1e5_m_per_s": 3.02, "resistivity_times_mean_free_path_1e-16_ohm_m2": 10.5, "lowest_plasma_frequency_eV": 3.89, "highest_plasma_frequency_eV": 4.18, "resistivity_times_mean_free_path_along_best_axis_1e-16_ohm_m2": 10.4, "resistivity_times_mean_free_path_along_worst_axis_1e-16_ohm_m2": 10.5, "spin_polarisation_of_current_percent": 22}, "structure": {"cell": {"a": 3.892, "c": 9.28}, "sites": [["Ti", "2a", 0, 0, 0], ["Ti", "4d", 0, 0.5, 0.25], ["Nb", "2b", 0, 0, 0.5]], "relaxed_in": "r²SCAN", "starting_structure": "a calculated one from the Open Quantum Materials Database"}, "ground_state": {"method": "r²SCAN", "program": "dft", "energy_above_hull_meV_per_atom": 92, "magnetic_order": "ferromagnetic"}, "notes_on_the_results": {"notes": ["The plasma frequency is 3.89 eV in the ab plane and 4.18 along c, with a root mean square of 3.99.", "The resistivity times λ is 10.4 × 10⁻¹⁶ Ω m² in the ab plane and 10.5 along c, with a harmonic mean of 10.5.", "The mean plasma frequency is 3.11 eV for the majority spin and 2.49 eV for the minority spin, which add in squares. In these sums the two spins have 0.79 and 0.38 states per eV and atom, with root-mean-square velocities of 2.87 and 3.33 × 10⁵ m/s. With one relaxation time, the current's spin polarisation is 22%, in favour of the majority spin.", "The remaining notes are on the crystal's structure and ground state.", "Another structure of this formula, one from the Materials Project in space group Amm2, lies 23 meV per atom below the crystal."]}, "run_times": {"this_property": ["r²SCAN single point with band energies, 8 runs (4 atoms, 3,456 k-points, spin-polarised): from 16 s (bands at 108 k-points) to 24 s (bands at 862 k-points) on 16 vCPUs (Intel Xeon), summing to 2.8 min.", "BoltzTraP2, band interpolation and Boltzmann transport, 4 runs (4 atoms, 13 bands): from 9 s (108 irreducible k-points) to 34 s (1,724 irreducible k-points) on 4 vCPUs (AMD EPYC), summing to 65 s.", "Together these used 49 vCPU-minutes."]}}